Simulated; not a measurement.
{"material": "HfO2 with Si on 6.25% of the cation sites, as a (111) film at -3% biaxial strain", "wanted": "its permittivity, stiffness and piezoelectric constants", "series": ["Fluorite oxides with 2 Si on cation sites, in a cell of 32 formula units, as a (111) film at -3% strain: the host changes", "HfO2 with 2 Si on cation sites, in a cell of 32 formula units, as a (111) film: the strain changes", "HfO2 with 2 X on cation sites, in a cell of 32 formula units, as a (111) film at -3% strain: the element X changes"], "method": "Plane-wave PAW DFT in our DFT code, at 0 K, in a neutral periodic cell of 32 formula units, Hf30Si2O64, with a smooth cutoff centred at 570 eV (510 in HSE06). Structures were searched with the learned potential PET-MAD, and relaxed on the forces of r²SCAN+rVV10. The cations are in one fixed quasi-random arrangement. The search for the tetragonal phase leans against forms in which Hf and Zr lose their eighth bond, so such a form can lie lower. The film is a bulk cell with no surfaces, whose plane is held at this strain from the same composition's stress-free polar phase (positive is tensile). It can stretch and shear out of that plane. The other phases are clamped to that plane, each in the lowest of the orientations that fit it best. One that wasn't found may last in an orientation that fits less well. Values in r²SCAN, PBEsol and LDA are each relaxed again in that functional, on its own lattice. Gaps are between the last filled and the first empty level on four k-points that include Γ, after a search for lower electronic states, and HSE06's are on the r²SCAN+rVV10 structures. Optical permittivities and Born charges are by perturbation theory, on k-points that our DFT code refines. The ions' harmonic response, the stiffness and the Berry phases are by finite differences on the k-point (¼, ¼, ¼).", "definitions": "Permittivities are relative and at fixed strain, stiffnesses are at fixed field, and piezoelectric constants are the proper ones. All are those of one domain, with no part from moving walls, hopping defects or a change of phase. Axes 1, 2 and 3 are x, y and z, which lie along or near each cell's a, b and c. In the polar phase a is the long axis, and c points along the polarisation as counted from the fluorite structure. The tetragonal phase has a cell like the fluorite's, and its fourfold axis is that of its largest shift, which is usually a. d33f is along the normal of the film, with the plane across it clamped. A mean is a third of the trace. Stiffnesses are the slopes of the stress in the strained state, and C13 is that of σ3. The effective polar frequency is that at which one vibration with all the Born charges' strength would give the ions' part of the permittivity. The shifts are means along axis 3, for a field or a strain along it, and linearity is tested only there. Coordinations are Hoppe's effective ones.", "known_errors": ["Mean errors of r²SCAN+rVV10 against measurements at room temperature, with marks that were set beforehand: monoclinic and polar fluorites' static permittivity, 17% on 4 values (mark 25%); bulk yttria-stabilised zirconia's static permittivity, 21% on 4 values (mark 20%) and 44% on 1 change with doping, which misses; doped tetragonal and cubic films' static permittivity, 41% on 6 values (mark 25%), which misses; yttria-stabilised zirconia's optical permittivity, 9% on 1 value (mark 10%).", "For HfO2 and its alloys alone, the sizes were off by these amounts: static permittivity −31 to +145% (8 values).", "For ZrO2 and its alloys alone, the sizes were off by these amounts: static permittivity −11 to +27% (6 values); optical permittivity +9% (1 value).", "Laboratories differ by up to about half on these permittivities. Stiffnesses, piezoelectric constants, strained films and uncompensated vacancies weren't checked against measurements.", "Against denser k-meshes, in one or two doped cells, the semilocal permittivities, stiffnesses and e33 moved by 0.2% at most, and the shears' e by under 2%, but the one k-point splits tetragonal HfO2's two equal principal values by up to 6%.", "In 16 polar cells VASP, along our DFT code's patterns of shifts, differed on average by 2.9% in the ions' part of ε33, 3.7% in e33 and 0.6% in C33.", "In 3 doped hafnias, the standard deviation between two or three quasi-random arrangements was 0 to 2% in the monoclinic phase's mean static permittivity, 1 to 5% in the polar one's, 18 to 39% in the tetragonal one's and 7 to 43% in e33.", "In 5 doped zirconias, the standard deviation between two or three quasi-random arrangements was 0 to 1% in the monoclinic phase's mean static permittivity, 1 to 10% in the polar one's, 2 to 7% in the tetragonal one's and 3 to 32% in e33."], "doubts": ["Some of these results are doubtful; see the notes after them."], "phases": {"polar orthorhombic (Pca2₁)": {"not_found": "It relaxed to a structure nearer to the tetragonal phase. It ended 0.31 Å rms from the pure tetragonal phase, with 0 atoms over 0.7 Å from its sites, and 16% of the way to the polar phase."}, "tetragonal (P4₂/nmc)": {"orientation": "It has its fourfold axis at about 55° to the film's normal.", "mean_static_permittivity": {"r²SCAN+rVV10": 21.3, "r²SCAN": 21.8, "PBEsol": 22.0, "LDA": 21.6}, "static_permittivity_normal_to_the_film": {"r²SCAN+rVV10": 19.3, "r²SCAN": 18.8, "PBEsol": 19.9, "LDA": 20.8}, "static_permittivity's_principal_values": {"r²SCAN+rVV10": [17.2, 19.6, 27.0], "r²SCAN": [17.6, 19.2, 28.6], "PBEsol": [18.2, 20.2, 27.8], "LDA": [17.5, 20.9, 26.5]}, "mean_optical_permittivity": {"r²SCAN+rVV10": 4.58, "r²SCAN": 4.55, "PBEsol": 4.95, "LDA": 4.98}, "gap_eV": {"r²SCAN+rVV10": 5.03, "r²SCAN": 5.05, "PBEsol": 4.46, "LDA": 4.43, "HSE06": 6.22}, "lattice_constants_A": {"r²SCAN+rVV10": [5.08, 5.025, 5.212], "r²SCAN": [5.098, 5.04, 5.24], "PBEsol": [5.082, 5.028, 5.218], "LDA": [5.034, 4.984, 5.155]}, "share_of_Hf_and_Zr_with_eight_bonds_of_those_that_vacancies_allow": {"r²SCAN+rVV10": 0.2, "r²SCAN": 0.13, "PBEsol": 0.13, "LDA": 0.2}, "what_explains_them_in_r²SCAN+rVV10": {"angles_deg": [84.2, 86.6, 88.3], "volume_per_cation_site_A3": 33.02, "density_g_per_cm3": 10.112, "by_element": {"Si": {"coordination": 4.0, "bond_A": 1.667, "bader_charge_e": 3.31, "mean_born_charge_e": 3.91, "shift_against_O_pm_per_MV_per_cm": 0.26}, "Hf": {"coordination": 6.5, "bond_A": 2.117, "bader_charge_e": 2.73, "mean_born_charge_e": 5.13, "shift_against_O_pm_per_MV_per_cm": 0.51}, "O": {"coordination": 3.0, "bond_A": 2.061, "bader_charge_e": -1.38, "mean_born_charge_e": -2.53}}, "mean_stress_in_the_plane_GPa": -2.0, "anions'_mean_tetragonal_shift_along_a_b_c_A": [0.0, 0.05, 0.34], "effective_polar_frequency_per_cm": 303, "ions'_part_of_the_permittivity_33": {"linear": 12.9, "between fields of ±1 MV/cm": 12.9}}}, "monoclinic (P2₁/c)": {"orientation": "It has its long axis (when stress-free) at about 55° to the film's normal, its twofold axis at about 55° to the film's normal and the normal within its acute angle.", "mean_static_permittivity": {"r²SCAN+rVV10": 19.7, "r²SCAN": 19.8, "PBEsol": 20.3, "LDA": 19.6}, "static_permittivity_normal_to_the_film": {"r²SCAN+rVV10": 18.4, "r²SCAN": 18.7, "PBEsol": 19.2, "LDA": 18.5}, "static_permittivity's_principal_values": {"r²SCAN+rVV10": [14.7, 19.3, 25.2], "r²SCAN": [14.7, 19.6, 25.2], "PBEsol": [15.4, 19.9, 25.5], "LDA": [15.3, 19.1, 24.6]}, "mean_optical_permittivity": {"r²SCAN+rVV10": 4.51, "r²SCAN": 4.48, "PBEsol": 4.88, "LDA": 4.91}, "gap_eV": {"r²SCAN+rVV10": 4.96, "r²SCAN": 4.94, "PBEsol": 4.36, "LDA": 4.36, "HSE06": 6.14}, "lattice_constants_A": {"r²SCAN+rVV10": [4.98, 5.11, 5.322], "r²SCAN": [4.994, 5.125, 5.343], "PBEsol": [4.982, 5.111, 5.324], "LDA": [4.94, 5.067, 5.268]}, "what_explains_them_in_r²SCAN+rVV10": {"angles_deg": [82.2, 86.4, 88.4], "volume_per_cation_site_A3": 33.48, "density_g_per_cm3": 9.974, "by_element": {"Si": {"coordination": 4.9, "bond_A": 1.737, "bader_charge_e": 3.31, "mean_born_charge_e": 4.11, "shift_against_O_pm_per_MV_per_cm": 0.31}, "Hf": {"coordination": 6.3, "bond_A": 2.101, "bader_charge_e": 2.72, "mean_born_charge_e": 5.13, "shift_against_O_pm_per_MV_per_cm": 0.44}, "O": {"coordination": 3.0, "bond_A": 2.061, "bader_charge_e": -1.38, "mean_born_charge_e": -2.53}}, "mean_stress_in_the_plane_GPa": -5.3, "effective_polar_frequency_per_cm": 320, "ions'_part_of_the_permittivity_33": {"linear": 11.1, "between fields of ±1 MV/cm": 11.1}}}}, "changes": {"from": "HfO2 with Si on 6.25% of the cation sites, as a (111) film at 0% biaxial strain", "the tetragonal phase's static permittivity normal to the film, with its fourfold axis at about 55° to the film's normal": {"r²SCAN+rVV10": -81.3, "r²SCAN": -22.1, "PBEsol": -36.5, "LDA": -28.4, "methods_agree_on_the_sign": "yes", "note": "In at least one method the other case's tetragonal cell is far from its pure phase."}, "the monoclinic phase's static permittivity normal to the film, with its long axis (when stress-free) at about 55° to the film's normal, its twofold axis at about 55° to the film's normal and the normal within its acute angle": {"r²SCAN+rVV10": -1.5, "r²SCAN": -1.3, "PBEsol": -1.6, "LDA": -1.4, "methods_agree_on_the_sign": "yes", "note": "In at least one method the other case's monoclinic cell is far from its pure phase."}}, "r²SCAN+rVV10_structure_of_the_tetragonal_phase": {"cell_A": [[10.131, 0.35, 0.686], [-0.093, 10.026, 0.686], [-0.093, 0.35, 10.418]], "fractional_positions": {"Si": "0.9783 0.9951 0.9978; 0.5251 0.2543 0.2493", "Hf": "0.0002 0.4883 0.9903; 0.2273 0.2259 0.9864; 0.2328 0.7590 0.0146; 0.4773 0.9886 0.9902; 0.5035 0.4886 0.9858; 0.7408 0.2431 0.9889; 0.7461 0.7625 0.0195; 0.0260 0.2608 0.2569; 0.9998 0.7609 0.2613; 0.2760 0.0236 0.2607; 0.2705 0.4904 0.2326; 0.5031 0.7611 0.2568; 0.7625 0.0063 0.2582; 0.7573 0.4869 0.2276; 0.0013 0.9917 0.4868; 0.9689 0.4908 0.4851; 0.2330 0.2604 0.5204; 0.2373 0.7401 0.4879; 0.5110 0.9925 0.4965; 0.4731 0.4874 0.4879; 0.7337 0.2497 0.5092; 0.7337 0.7282 0.4892; 0.9923 0.2569 0.7506; 0.0302 0.7620 0.7593; 0.2703 0.9890 0.7267; 0.2661 0.5094 0.7593; 0.5020 0.2578 0.7603; 0.5344 0.7586 0.7620; 0.7696 0.9997 0.7379; 0.7696 0.5212 0.7580", "O": "0.1356 0.1337 0.1563; 0.1553 0.3839 0.1004; 0.1345 0.6427 0.1689; 0.0736 0.8878 0.0847; 0.3678 0.1158 0.0908; 0.4297 0.3616 0.1624; 0.3689 0.6067 0.0782; 0.3480 0.8655 0.1467; 0.6410 0.1669 0.1718; 0.6680 0.4094 0.0743; 0.6277 0.6411 0.1559; 0.6052 0.8934 0.1091; 0.8623 0.0826 0.0754; 0.8981 0.3560 0.1380; 0.8756 0.6084 0.0912; 0.8353 0.8401 0.1728; 0.1530 0.1327 0.4039; 0.1127 0.3974 0.3518; 0.0901 0.6459 0.4204; 0.1280 0.8881 0.3391; 0.4335 0.1346 0.3273; 0.3507 0.3813 0.3981; 0.3552 0.6329 0.3353; 0.3775 0.8845 0.3965; 0.6720 0.0976 0.4199; 0.6086 0.3514 0.3361; 0.6038 0.6180 0.3991; 0.6234 0.8702 0.3574; 0.9144 0.1040 0.3242; 0.8597 0.3639 0.3844; 0.8570 0.6171 0.3447; 0.8766 0.8667 0.4085; 0.1309 0.1329 0.6697; 0.0953 0.3811 0.6019; 0.1384 0.6374 0.6617; 0.1533 0.8898 0.5912; 0.3724 0.1166 0.5774; 0.3501 0.3596 0.6560; 0.3649 0.6120 0.5854; 0.4080 0.8683 0.6452; 0.6196 0.1207 0.6648; 0.5930 0.3637 0.5910; 0.6290 0.6231 0.6496; 0.6562 0.8745 0.6071; 0.8837 0.1287 0.5824; 0.8471 0.3750 0.6401; 0.8743 0.6263 0.5975; 0.9104 0.8857 0.6561; 0.0699 0.1149 0.9199; 0.1258 0.3649 0.8506; 0.1481 0.6165 0.9119; 0.1527 0.8681 0.8490; 0.3503 0.1168 0.8432; 0.3753 0.3613 0.9080; 0.4132 0.6035 0.8268; 0.3906 0.8521 0.8953; 0.5889 0.1455 0.9229; 0.6268 0.3828 0.8387; 0.6464 0.6324 0.9025; 0.6436 0.8855 0.8627; 0.8314 0.1518 0.8273; 0.8800 0.3792 0.8897; 0.8995 0.6314 0.8481; 0.8948 0.8981 0.9110"}}, "notes_on_the_results": {"doubts": ["In every method the tetragonal cell has distorted with the cell's own period, and only 13 to 20% of the Hf and Zr that could have eight bonds keep them. That can halve its permittivity.", "In every method the monoclinic cell lies 35 to 41% of the way from the pure phase to the tetragonal phase, so its permittivity can be far from an undistorted one's."]}, "run_times": ["one phase's search with PET-MAD, and its r²SCAN+rVV10 relaxations in our DFT code, 3 runs (96 atoms): 246 to 544 s each on 4 vCPUs (AMD EPYC).", "one phase's search with PET-MAD, and its r²SCAN+rVV10 relaxations in our DFT code, 3 runs (96 atoms): 341 to 500 s each on 8 vCPUs (AMD EPYC).", "one phase's r²SCAN+rVV10 relaxations in our DFT code as a clamped film, with starts and steps from PET-MAD, 3 runs (96 atoms): 191 to 737 s each on 8 vCPUs (AMD EPYC).", "r²SCAN+rVV10 relaxations and responses to fields and strains, for 2 phases, in our DFT code (96 atoms): 2,320 s on 16 vCPUs (AMD EPYC).", "the phases relaxed again in r²SCAN, in our DFT code, with steps from PET-MAD (96 atoms): 218 s on 8 vCPUs (AMD EPYC).", "r²SCAN relaxations and responses to fields and strains, for 2 phases, in our DFT code (96 atoms): 1,340 s on 16 vCPUs (AMD EPYC).", "the phases relaxed again in PBEsol, in our DFT code, with steps from PET-MAD (96 atoms): 192 s on 8 vCPUs (AMD EPYC).", "PBEsol relaxations and responses to fields and strains, for 2 phases, in our DFT code (96 atoms): 799 s on 16 vCPUs (AMD EPYC).", "the phases relaxed again in LDA, in our DFT code, with steps from PET-MAD (96 atoms): 249 s on 8 vCPUs (AMD EPYC).", "LDA relaxations and responses to fields and strains, for 2 phases, in our DFT code (96 atoms): 841 s on 16 vCPUs (AMD EPYC).", "HSE06 single points in our DFT code, with a search for lower electronic states (96 atoms): 20 s on one H200."]}